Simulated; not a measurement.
{"formula": "FeTe", "space_group": "Cmme", "property": "relaxed structure and ground state", "method": {"name": "r²SCAN", "program": "dft", "spin_orbit_shift_from": {"band gap": "r²SCAN+SOC", "formation energy": "r²SCAN+SOC"}, "in_general": "The crystal is relaxed with density functional theory in a plane-wave PAW code, using r²SCAN, a meta-GGA functional, with spin. DFT starts from a learned potential's guess (PET-MAD or PET-OMat) where that lies near the starting structure, and from the starting structure too where the guess goes far. A few collinear magnetic orders are tried wherever a moment survives, and the relaxation keeps the starting symmetry unless such an order lowers it. All this is at 0 K, for perfectly ordered crystals, without zero-point energy, spin–orbit coupling, a Hubbard U or long-range dispersion forces.", "caveats": ["Real crystals have extra Fe between the layers, as in Fe₁.₀₅Te. It is left out here."]}, "caution": "Some of these results are doubtful; see the notes after them.", "structure": {"cell": {"a": 5.551, "b": 5.953, "c": 6.465}, "sites": [["Fe", "4a", 0.25, 0, 0], ["Te", "4g", 0, 0.25, 0.2556]], "relaxed_in": "r²SCAN", "starting_structure": "a calculated one from the Materials Project", "before_relaxation": {"space_group": "P4/nmm", "origin_choice": 2, "cell": {"a": 3.656, "c": 6.515}, "sites": [["Fe", "2a", 0.75, 0.25, 0], ["Te", "2c", 0.25, 0.25, 0.2797]]}}, "values": {"volume_Å3_per_atom": 26.7, "density_g_per_cm3": 5.7, "formation_energy_eV_per_atom": -0.134, "cohesive_energy_eV_per_atom": 3.6, "band_gap_eV": 0.56, "least_direct_gap_eV": 0.57, "formation_energy_with_spin_orbit_eV_per_atom": -0.126, "band_gap_with_spin_orbit_eV": 0.56, "magnetic_order": "antiferromagnetic", "net_spin_moment_μB_per_formula_unit": 0.0, "largest_atomic_spin_moment_μB": 3.1}, "notes_on_the_results": {"notes": ["Relaxed FeTe: space group Cmme, 4 atoms in the primitive cell, 26.70 Å³ per atom, 5.70 g/cm³", "The crystal began in space group P4/nmm with 4 atoms in the primitive cell, and lost some of that symmetry.", "Neighbours: Fe has 4 Te at 2.62 Å and 4 Fe (2 at 2.78 and 2 at 2.98 Å) [FeTe₄ tetrahedron, angles 102 to 116°]. Te has 4 Fe at 2.62 Å.", "The strongest bonds, judged by their lengths, form layers, and the shortest contact between those is Te–Te at 4.21 Å.", "Formation energy: −0.134 eV per atom, from ferromagnetic bcc Fe (space group Im-3m) and trigonal Te (space group P3_121).", "Magnetism: antiferromagnetic, with no net moment. Spins are parallel out to 2.78 Å, and opposed in all of the Fe–Fe pairs at 2.98 Å and in all at 4.07 Å. The moments within atomic spheres, whose radii are about 0.4 of each atom's shortest bond and so grow with it, are Fe ±3.10 μB.", "This is the lowest state found from 22 collinear starts. On one structure from earlier in the search, far from the final one, rougher runs with fewer k-points give the states these energies in meV per Fe, by the share of Fe–Fe pairs that are opposed: this order (half at 2.88 Å, all at 4.07 Å, half at 6.43 Å and all at 6.46 Å), −308; half at 2.88 Å, all at 4.07 Å, half at 6.43 Å and none at 6.46 Å, −307; half at 2.88 Å, half at 4.07 Å, half at 6.43 Å and none at 6.46 Å, −198; all at 2.88 Å, none at 4.07 Å, all at 6.43 Å and none at 6.46 Å, −100; parallel, 0. With each relaxed and with the full k-points, this state lies 181 meV per Fe below parallel spins. The list leaves out further states, from −99 up. In the list, the states at −198 and 0 are metals.", "Band gap (r²SCAN): 0.56 eV, indirect. The least direct gap is 0.57 eV. That is in the zone of the magnetic cell, which is twice as large as the crystal's primitive cell and folds its bands.", "Band gap in r²SCAN, with spin–orbit coupling: 0.56 eV, against 0.56 eV without it.", "Spin moments in μB with the coupling (and without it, on the same k-mesh), given without their signs, and started from the ground state's own along c: Fe 3.09 (3.10). Orbital moments aren't counted.", "In r²SCAN the coupling raises the formation energy by 0.008 eV per atom, to −0.126."], "on_the_method": {"caveats": ["Its layers, chains or molecules are all but unbound in this functional, so its volume probably depends on where the relaxation stopped."]}}, "run_times": {"this_calculation": ["r²SCAN single point, 27 runs: from 8 s (4 atoms, 100 k-points, spin-polarised) to 20 s (8 atoms, 144 k-points, spin-polarised, light settings) on 4 vCPUs (Intel Xeon), summing to 5.7 min.", "r²SCAN single point, 2 runs (spin-polarised, light settings): 12 s (8 atoms, 250 k-points) and 20 s (16 atoms, 96 k-points) on 16 vCPUs.", "r²SCAN relaxation, 3 runs (4 atoms): from 12 s (392 k-points, 6 steps) to 26 s (432 k-points, spin-polarised, 9 steps) on 4 vCPUs (Intel Xeon), summing to 51 s.", "r²SCAN relaxation, 17 runs (spin-polarised): from 6 s (8 atoms, 200 k-points, 2 steps) to 78 s (16 atoms, 108 k-points, 11 steps) on 16 vCPUs, summing to 6.7 min.", "r²SCAN single point, 3 runs (spin-polarised, light settings): from 17 s (4 atoms, 288 k-points) to 46 s (8 atoms, 200 k-points) on 4 vCPUs (Intel Xeon), summing to 81 s.", "r²SCAN single point with band energies (8 atoms, 200 k-points, bands at 116 k-points, spin-polarised): 15 s on 16 vCPUs (Intel Xeon).", "r²SCAN single point with band energies (8 atoms, 200 k-points, bands at 16 k-points, spin-polarised): 21 s on 4 vCPUs (Intel Xeon).", "r²SCAN+SOC single point with band energies (8 atoms, 72 k-points, bands at 11 k-points): 31 s on 16 vCPUs (AMD EPYC).", "Together these used 2.7 vCPU-hours."]}}